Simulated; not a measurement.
{"material": "amorphous Ge₄₉Te₂₈Se₂₃", "family": "selector and phase-change alloys", "design": {"base": "Ge", "second": "Te", "second_percent": 28, "third": "Se", "third_percent": 23, "fourth": null, "fourth_percent": 0}, "nominal_atomic_percent": {"Ge": 49.0, "Se": 23.0, "Te": 28.0}, "method": "One cell of this glass, which learned potentials quenched from the melt and DFT then relaxed. One cell's values scatter about the glass's. The melts were cooled under a load, which was chosen to bring six trial glasses near their measured densities. So fast a quench leaves more disorder than a real glass has, and the composition may really crystallise or unmix. VASP then calculated the cells in r²SCAN+rVV10 at one k-point, without spin. A cell counts as relaxed if no force is over 0.15 eV/Å. A learned potential proposes how the ions follow a strain or a field, and directions in which it slides are pinned. That can leave one cell's modulus a fifth too high. The moduli are Voigt's averages, an upper bound. Neighbours are counted within 0.4 Å of the sum of their covalent radii but not across four-membered rings, and their means are over the atoms. The mean bond length averages each kind of bond's median. The formation energy is from the elements' crystals and molecules, whose runs had their own cutoff and k-meshes, with no correction. The electrons' responses are plain r²SCAN's. The spectrum is of independent electrons on a finer mesh, with the empty bands raised by HSE06's shift. Tauc's line is fitted where α is 100,000 to 400,000 per cm. The index is at 1550 nm, from that spectrum alone. The index leaves out the defects' absorption, below the Tauc gap or under 0.25 eV in r²SCAN. A nearly gapless cell's index can be a fifth from the others'.", "check_against_measurements": {"summary": "Against measurements on chalcogenide films and glasses, this method's mean error, and its root-mean-square error in a change, were: density 3% low and 4% (32 cases, and 1 with no value); Young's modulus 14% low and 20% (32 cases); index 7% high and 11% (18 cases); dielectric constant κ 4% high and 24% (8 cases, and 2 with no value); Tauc gap 22% low and 29% (27 cases). Over amorphous materials of all sorts, they were 1% high and 2% for 50 bond lengths, and 1% high and 13% for 53 coordination numbers. Between like materials the Tauc gap did no better than predicting no change. There were too few cases to judge dielectric constant κ. No formation energy or thermal conductivity was compared.", "properties": {"density": {"bar": "met", "least_change_taken_as_resolved": "10%"}, "Young's modulus": {"bar": "missed, with an error in a change of 20%, against a bar of 13% and 44% for predicting no change", "least_change_taken_as_resolved": "22%"}, "refractive index": {"bar": "missed, with an error in a change of 11%, against a bar of 3.5% and 22% for predicting no change", "least_change_taken_as_resolved": "13%"}, "mean bond length": {"bar": "missed, with an error in a change of 2.7% among films, against a bar of 2% and 22% for predicting no change", "least_change_taken_as_resolved": "4%"}, "mean coordination number": {"bar": "missed, with an error in a change of 13% (15% among films), against a bar of 10% and 69% for predicting no change", "least_change_taken_as_resolved": "17%"}}, "failed": {"Tauc gap, between like materials": "an error in a change of 29%, against a bar of 9% and 24% for predicting no change"}}, "atoms_in_the_cell": {"Ge": 49, "Se": 23, "Te": 28}, "density_g_per_cm3": 5.186, "youngs_modulus_gpa": 27.603, "mean_coordination": 2.92, "mean_bond_length_angstrom": 2.627, "formation_energy_ev_per_atom": -0.023, "bulk_modulus_gpa": 20.705, "shear_modulus_gpa": 10.801, "failures": [], "structure_from_the_learned_potential": {"cubic_cell_side_angstrom": 14.181, "positions_angstrom": {"Ge": [[4.115, 1.842, 7.104], [2.094, 13.257, 14.065], [9.983, 11.581, 7.108], [1.592, 3.106, 6.989], [0.535, 11.032, 9.388], [1.626, 12.128, 5.967], [4.274, 12.08, 4.66], [8.036, 11.128, 1.618], [9.213, 2.807, 8.094], [5.253, 2.503, 1.038], [0.032, 7.312, 13.81], [6.53, 12.793, 5.583], [11.129, 11.548, 12.877], [3.542, 5.77, 13.936], [13.183, 10.441, 1.819], [12.429, 0.364, 6.932], [1.283, 0.967, 3.576], [10.971, 9.042, 12.967], [5.103, 5.807, 6.316], [0.324, 6.389, 5.109], [14.142, 8.88, 6.526], [12.879, 0.152, 0.99], [9.149, 8.78, 10.073], [5.959, 7.775, 8.327], [3.409, 5.289, 9.466], [8.824, 9.199, 3.177], [4.118, 12.363, 10.884], [7.618, 6.865, 0.392], [13.649, 3.464, 12.514], [2.222, 6.72, 3.32], [9.563, 7.374, 6.749], [12.42, 13.548, 4.664], [10.943, 4.144, 9.509], [11.758, 5.079, 11.714], [4.284, 13.042, 1.112], [8.646, 1.024, 14.085], [7.6, 11.114, 7.011], [5.348, 1.313, 11.547], [0.074, 4.005, 8.77], [11.876, 4.497, 5.383], [0.257, 11.51, 13.827], [10.467, 0.442, 11.261], [11.291, 4.175, 1.28], [3.151, 8.861, 7.799], [5.446, 5.692, 2.687], [10.652, 11.851, 4.771], [7.824, 4.689, 13.236], [7.271, 2.379, 4.76], [3.054, 8.788, 13.015]], "Se": [[12.149, 8.354, 0.748], [0.339, 12.742, 3.713], [10.906, 2.091, 6.39], [12.507, 6.467, 3.77], [8.637, 6.888, 2.616], [3.092, 4.784, 2.07], [9.24, 12.51, 11.872], [2.783, 6.008, 7.256], [0.895, 8.553, 8.865], [12.714, 2.434, 9.775], [5.902, 0.245, 14.069], [4.921, 3.89, 13.175], [8.349, 6.718, 8.879], [5.29, 7.448, 0.829], [1.32, 4.935, 10.621], [1.07, 9.972, 12.151], [2.183, 9.513, 5.522], [0.266, 3.836, 5.046], [13.071, 12.708, 12.179], [10.307, 5.532, 13.587], [13.655, 11.363, 6.951], [6.036, 13.538, 10.208], [4.44, 7.321, 4.313]], "Te": [[11.894, 1.385, 3.163], [6.773, 10.246, 9.313], [7.954, 3.27, 1.367], [13.917, 4.806, 0.78], [2.486, 0.072, 11.678], [11.981, 7.648, 11.006], [11.275, 9.362, 4.202], [5.117, 10.867, 2.362], [5.127, 3.354, 9.106], [10.884, 11.986, 1.25], [4.722, 3.437, 4.997], [11.513, 1.964, 13.695], [8.514, 4.452, 6.062], [8.468, 13.007, 3.739], [3.116, 11.642, 8.552], [8.276, 2.041, 11.523], [8.351, 9.082, 13.31], [0.755, 0.561, 7.499], [7.485, 8.915, 5.565], [1.289, 1.379, 0.851], [3.986, 0.27, 3.412], [1.726, 8.62, 1.491], [12.441, 5.789, 7.886], [10.977, 9.409, 8.068], [6.918, 0.779, 7.001], [4.702, 7.188, 10.671], [4.871, 10.824, 12.83], [11.115, 13.235, 8.772]]}}, "structure_relaxed_by_dft": {"cubic_cell_side_angstrom": 14.203, "positions_angstrom": {"Ge": [[4.084, 1.851, 7.352], [2.1, 13.193, 14.024], [9.926, 11.696, 7.211], [1.568, 3.171, 7.0], [0.824, 11.265, 9.319], [1.543, 12.044, 5.801], [4.274, 11.842, 4.662], [8.134, 11.128, 1.571], [9.075, 2.809, 8.023], [5.326, 2.452, 1.202], [0.056, 7.37, 13.803], [6.456, 12.785, 5.577], [11.165, 11.458, 12.835], [3.547, 5.728, 14.034], [13.244, 10.379, 1.801], [12.402, 0.532, 6.93], [1.204, 0.953, 3.569], [11.02, 8.973, 13.02], [5.085, 5.716, 6.349], [0.383, 6.45, 5.148], [13.966, 8.982, 6.632], [12.93, 0.152, 0.956], [9.169, 8.846, 10.215], [6.11, 7.698, 8.391], [3.37, 5.404, 9.524], [8.844, 9.217, 3.265], [4.189, 12.367, 10.81], [7.67, 6.787, 0.515], [13.727, 3.511, 12.433], [2.243, 6.785, 3.357], [9.66, 7.464, 6.897], [12.369, 13.65, 4.696], [10.854, 4.171, 9.451], [11.762, 5.077, 11.664], [4.231, 13.029, 1.138], [8.936, 1.024, 14.05], [7.542, 11.156, 7.082], [5.46, 1.24, 11.769], [0.006, 4.071, 8.76], [11.896, 4.64, 5.232], [0.293, 11.37, 13.78], [10.353, 0.194, 11.273], [11.425, 4.297, 1.282], [3.181, 8.937, 7.547], [5.442, 5.588, 2.748], [10.593, 11.951, 4.85], [7.842, 4.631, 13.303], [7.107, 2.351, 4.805], [3.056, 8.712, 12.955]], "Se": [[12.168, 8.281, 0.808], [0.2, 12.784, 3.626], [10.787, 2.161, 6.31], [12.625, 6.608, 3.717], [8.688, 6.879, 2.74], [3.087, 4.795, 2.146], [9.241, 12.205, 11.668], [2.765, 6.102, 7.309], [1.03, 8.762, 8.859], [12.674, 2.478, 9.745], [5.927, 0.214, 0.055], [4.914, 3.779, 13.325], [8.432, 6.704, 9.014], [5.311, 7.368, 0.889], [1.212, 5.163, 10.601], [1.153, 9.977, 11.99], [1.953, 9.515, 5.33], [0.23, 3.91, 5.005], [13.12, 12.618, 12.147], [10.319, 5.533, 13.57], [13.678, 11.502, 7.046], [6.224, 13.505, 10.444], [4.487, 7.292, 4.377]], "Te": [[11.922, 1.424, 3.095], [6.761, 10.204, 9.388], [8.088, 3.131, 1.352], [14.05, 4.844, 0.687], [2.517, 0.021, 11.65], [12.12, 7.663, 11.042], [11.344, 9.496, 4.229], [5.104, 10.831, 2.243], [5.141, 3.505, 9.254], [10.895, 11.969, 1.186], [4.496, 3.33, 5.064], [11.609, 2.098, 13.745], [8.324, 4.463, 5.984], [8.427, 13.042, 3.717], [3.429, 11.896, 8.323], [8.312, 2.031, 11.527], [8.381, 9.013, 13.44], [0.755, 0.678, 7.425], [7.495, 8.913, 5.666], [1.383, 1.325, 0.817], [3.882, 0.093, 3.461], [1.726, 8.659, 1.471], [12.357, 5.795, 7.812], [10.963, 9.553, 8.207], [6.843, 0.75, 7.075], [4.638, 7.355, 10.703], [4.867, 10.746, 12.741], [11.195, 13.338, 8.837]]}}, "run_times": ["melt and quench on a learned NEP in LAMMPS, and an anneal on PET-MAD-S 1.6, 6 runs (100 atoms): 1,043 to 1,456 s each on 4 vCPUs (AMD EPYC).", "r²SCAN+rVV10 relaxation in VASP, 6 runs (100 atoms): 468 to 1,701 s each on 16 vCPUs (AMD EPYC, Intel Xeon).", "r²SCAN response to a field in VASP (100 atoms): 1,347 s on 16 vCPUs (Intel Xeon).", "r²SCAN+rVV10 force constants in VASP (100 atoms): 729 s on 16 vCPUs (AMD EPYC).", "r²SCAN+rVV10 elastic constants in VASP, 6 runs (100 atoms): 548 to 1,256 s each on 16 vCPUs (AMD EPYC, Intel Xeon).", "HSE06 levels in VASP, 4 runs (100 atoms): 182 to 406 s each on 16 vCPUs (AMD EPYC, Intel Xeon).", "r²SCAN optical spectrum in VASP, 4 runs (100 atoms): 544 to 824 s each on 16 vCPUs (AMD EPYC, Intel Xeon).", "r²SCAN response to a field in VASP, with no result, 3 runs: 74 to 105 s each on 16 vCPUs (AMD EPYC, Intel Xeon)."]}